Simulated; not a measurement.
{"formula": "PtAuAl4", "space_group": "P4/mmm", "property": "optical response and colour of a metal", "method": {"name": "r²SCAN", "program": "dft", "known_error": "In our tests on 21 metals, its reflectance near 633 nm missed the measured one by 4 percentage points in the median, but by 19 to 28 in copper, TiN and AuAl₂, and in an earlier test by 38 in VN."}, "notes": ["The spectrum is that of independent particles, without local fields or spin–orbit coupling. The free electrons' damping isn't calculated, but taken as 0.1 eV. The transitions between bands are smeared by 0.1 eV, and their lifetimes, which would smooth peaks and dips, are left out.", "A reflectance is a flat surface's at normal incidence, and the colour is that of its mirror reflection in daylight. They and ε are means over polarisations. The film is free-standing and has that mean ε, and the sunlight is AM1.5G. The sphere is far smaller than the wavelength, and a value for a range is a mean over photon energy. The dip is the lowest clear local minimum from 390 to 750 nm, and its place is only rough.", "The lowest plasmon is taken as the first energy at which ε₁ rises through zero with an ε₂ under 2, or under 5 if that zero is sharp. The strongest peak of energy loss can lie far higher."], "structure": {"cell": {"a": 4.2, "c": 6.004}, "sites": [["Pt", "1a", 0, 0, 0], ["Au", "1d", 0.5, 0.5, 0.5], ["Al", "4i", 0, 0.5, 0.2407]], "relaxed_in": "r²SCAN", "starting_structure": "a calculated one from the Alexandria database"}, "values": {"unscreened_plasma_energy_of_free_electrons_eV": 7.75, "least_unscreened_plasma_energy_over_polarisations_eV": 7.61, "polarisation_of_plasmon_and_onset": "none, as they are those of the mean ε", "lowest_plasmon_eV": 2.76, "interband_onset_eV": null, "width_of_clear_window_above_plasmon_eV": 0.0, "reflectance_percent": {"450 nm": 20, "550 nm": 83, "633 nm": 88, "650 nm": 89}, "permittivity_at_633_nm": {"ε1": -13, "ε2": 3.3}, "dip_in_reflectance": {"wavelength_nm": 430, "reflectance_percent": 11}, "interband_ε2": {"0.5 eV": 34, "0.75 eV": 33, "1 eV": 18, "1.25 eV": 8.4, "1.5 eV": 5.0, "2 eV": 2.4, "3 eV": 2.3, "5 eV": 7.1}, "plasmonic_quality_−ε1/ε2_at_633_nm": 4.0, "colour_CIELAB": {"L*": 92, "a*": -12, "b*": 50, "C*": 52}, "sunlight_absorbed_by_an_opaque_piece_percent": 20, "daylight_through_a_10_nm_film_percent": 64, "width_of_hyperbolic_range_eV": 0.0, "absorption_of_a_small_sphere_in_water_um2_per_um3": {"400 to 700 nm": 39, "700 to 1350 nm": 1.4}, "mean_interband_ε2_from_800_to_2500_nm": 19}, "ground_state": {"method": "r²SCAN", "program": "dft", "energy_above_hull_meV_per_atom": 0, "magnetic_order": "none"}, "notes_on_the_results": {"notes": ["The free electrons' plasma energy is 7.75 eV (7.8 across c and 7.6 along c). With the transitions between bands, the lowest plasmon lies at 2.76 eV, where the mean ε₁ rises through zero and ε₂, with the free electrons' part, is 1.9. By axis, the lowest plasmons are: 2.77 eV across c and 2.74 eV along c.", "Up to 8 eV, the mean ε₂ of the transitions between bands has a local peak of 13 at 3.9 eV. It is already over 1 at 0.3 eV, the lowest energy that is looked at, so no onset is given. It is over 1 at the plasmon, so no clear window, in which it would stay under 1, opens there.", "Between 0.5 and 5 eV, a small sphere of it in water absorbs with its most prominent peak at 2.52 eV, where its cross-section for each volume is 145 μm² per μm³ and ε is −3.3 + 1.7i. The sphere's plasmon needs ε₁ near −3.5 and a small ε₂."]}, "run_times": {"this_property": ["r²SCAN single point with independent-particle optics (6 atoms, 576 k-points, 37 empty bands, k·p interpolation between the k-points): 79 s on 4 vCPUs (AMD EPYC)."]}}